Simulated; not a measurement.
{"formula": "Sr3Os2O9", "space_group": "R-3m", "property": "band gap", "method": {"name": "HSE06, without phonons or spin–orbit coupling", "program": "dft", "known_error": "In our tests HSE06 left no gap in two magnets that are measured to have one of about 1 eV or more."}, "notes": ["The calculation keeps the crystal's symmetry, so it could miss a gap that needs orbitals or charges to order, or atoms to pair.", "Spin–orbit coupling, which is left out, can open a gap in a partly filled 4d or 5d shell.", "An atomic sphere holds only a third to three quarters of a 4d or 5d ion's spin.", "The remaining notes are on the crystal's structure and ground state.", "Without a U, r²SCAN can turn an insulating oxide or halide with moments into a metal.", "The magnetic orders were compared without spin–orbit coupling, which is strong on Os, and can change which is lowest.", "r²SCAN can give a metal moments that are too large, or that the real one lacks, and can choose the wrong order."], "values": {"band_gap_eV": 0.0, "sizes_of_the_largest_moments_within_atomic_spheres_μB": {"Os": 0.76, "O": 0.12}}, "structure": {"cell": {"a": 5.517, "c": 20.031}, "sites": [["Sr", "3a", 0, 0, 0], ["Sr", "6c", 0, 0, 0.2097], ["Os", "6c", 0, 0, 0.3931], ["O", "9e", 0.5, 0, 0], ["O", "18h", 0.1645, 0.8355, 0.5593]], "relaxed_in": "r²SCAN", "starting_structure": "a calculated one, made by putting other elements into a structure from the Materials Project or the Crystallography Open Database and relaxing it with the learned potential PET-OMat"}, "ground_state": {"method": "r²SCAN", "program": "dft", "energy_above_hull_meV_per_atom": 0, "band_gap_eV": 0.0, "band_gap_with_spin_orbit_eV": 0.0, "magnetic_order": "antiferromagnetic"}, "run_times": {"this_property": ["HSE06 single point with band energies (28 atoms, 50 k-points, bands at 7 k-points, spin-polarised): 7.3 min on 16 vCPUs (Intel Xeon).", "HSE06 single point with band energies (28 atoms, 50 k-points, bands at 7 k-points, spin-polarised): 3.1 min on 32 vCPUs (Intel Xeon).", "PBEsol+U single point, 4 runs (28 atoms, 16 k-points, spin-polarised): 13 to 23 s each on 4 vCPUs (Intel Xeon), summing to 65 s.", "PBEsol+U search for the lowest filling of the orbitals (28 atoms, 16 k-points, spin-polarised, light settings): 2.3 min on 4 vCPUs (Intel Xeon).", "Together these used 3.9 vCPU-hours."]}}